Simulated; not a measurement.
{"formula": "LaNi2Ga2", "space_group": "Fddd", "property": "plasma frequency and Fermi velocity", "method": {"name": "r²SCAN", "program": "The DFT code and BoltzTraP2 26.3.1", "known_error": "In our tests on 28 metals, its plasma frequencies missed the measured ones by 13% in the median and were mostly too high, most of all in the magnets Fe and FeSn, at 1.7 and 2.6 times the measured."}, "notes": ["BoltzTraP2 interpolated the bands from 561 irreducible k-points. The sums over the Fermi surface are at 300 K, without spin–orbit coupling. The plasma frequency is Drude's, unscreened. All electrons are taken to have one mean free path λ, which isn't calculated. Correlations that make electrons heavier are left out."], "caution": "The crystal's structure or ground state is in some doubt; see the notes after the results.", "structure": {"origin_choice": 2, "cell": {"a": 5.237, "b": 10.53, "c": 12.843}, "sites": [["La", "8a", 0.125, 0.125, 0.125], ["Ni", "16g", 0.125, 0.125, 0.5227], ["Ga", "16f", 0.125, 0.4336, 0.125]], "relaxed_in": "r²SCAN", "starting_structure": "a calculated one from the Alexandria database"}, "values": {"plasma_frequency_eV": 3.36, "rms_fermi_velocity_1e5_m_per_s": 3.33, "resistivity_times_mean_free_path_1e-16_ohm_m2": 15.6, "lowest_plasma_frequency_eV": 2.85, "highest_plasma_frequency_eV": 3.99, "resistivity_times_mean_free_path_along_best_axis_1e-16_ohm_m2": 12.0, "resistivity_times_mean_free_path_along_worst_axis_1e-16_ohm_m2": 19.9}, "ground_state": {"method": "r²SCAN", "program": "dft", "energy_above_hull_meV_per_atom": 20, "magnetic_order": "none"}, "notes_on_the_results": {"notes": ["The plasma frequency is 3.99 eV along a, 3.12 along b and 2.85 along c, with a root mean square of 3.36. On their own k-mesh, these sums have 0.69 states per eV and atom at the Fermi level.", "The resistivity times λ is 12.0 × 10⁻¹⁶ Ω m² along a, 17.0 along b and 19.9 along c, with a harmonic mean of 15.6.", "The remaining notes are on the crystal's structure and ground state.", "Another structure of this formula, one built by analogy with a form of LaPd₂Ga₂, in space group P4/nmm, lies 10 meV per atom below the crystal."]}, "run_times": {"this_property": ["r²SCAN single point with band energies, 5 runs (10 atoms, 256 k-points): from 6 s (bands at 90 k-points) to 27 s (bands at 320 k-points) on 16 vCPUs, summing to 91 s.", "BoltzTraP2, band interpolation and Boltzmann transport, 3 runs (10 atoms, 8 bands): from 3 s (90 irreducible k-points) to 6 s (561 irreducible k-points) on 4 vCPUs (AMD EPYC), summing to 13 s.", "Together these used 25 vCPU-minutes."]}}